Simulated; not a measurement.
{"fragment": "Co(CH3N(CH3)CH2CHN(CH3)CH3)Cl2", "formula": "CoC6H15N2Cl2", "face": "CoAl(110)", "about": "Part of a network of reactions for the thermal atomic layer deposition of CoAl on itself. The slab was cut from the crystal at rev-vdW-DF2's lattice (a = 2.839 Å), and is 6.2 Å thick, with its lowest 50% of atoms held and Al and Co outermost. It's the face that NiAl and RhAl have lowest in rev-vdW-DF2, and its surface energy is 5% above that of CoAl's own lowest, (210), at the middle of the film's range of chemical potentials. In rev-vdW-DF2's tests of this slab with Cl, CO and an adatom, a finer k-mesh than the energies' moved an energy of adsorption by up to 0.02 eV (0.8%), a wider cell (where the site was the same) by 0.006 eV (0.3%), and more held layers by 0.04 eV (1.9%), where the percentages are of those energies' mean size. The clean slab has no moment in rev-vdW-DF2, but r²SCAN+rVV10 has a magnetic state that is 41 meV an atom lower, which isn't used.", "method": "Plane-wave PAW DFT. rev-vdW-DF2 made the structures and vibrations, from starts that learned potentials proposed, and r²SCAN+rVV10, optB88-vdW and RPBE are single points on those structures. optB88-vdW is close kin to rev-vdW-DF2, so their agreement shows little, and RPBE has no dispersion, so it binds large fragments too weakly. A star marks what is adsorbed. Each fragment is alone in its cell on a clean face, where a film that grows is crowded and rough. Energies are electronic, with no zero-point energy unless they say so. The slab is Al56Co56, with its lowest 56 atoms held, in a cell of 1.60 nm² by 25 Å, with a dipole correction. Its k-mesh is 2×2 shifted for structures and 2×2 shifted for energies, which are extrapolated from a Gaussian smearing of 0.2 eV. Each energy had a search for lower electronic states. rev-vdW-DF2's also tested for a magnet, and the other methods have spin only where it found one. Free molecules and solids were relaxed in rev-vdW-DF2 too, in cells and meshes of their own, and each method has one cutoff for them and the slab. Atoms count as bonded within 1.22 times the sum of their covalent radii plus 0.1 Å, and hollows of different stacking aren't told apart. Wavenumbers are with the slab held still, so by the reduced mass the stretch of a bond to one of its atoms is too low, by up to about half where that atom is much the lighter.", "search": "The learned potential PET-MAD relaxed 112 starts, which were made by docking it at random sites. It then tried 96 changes to the lowest. Another learned potential relaxed 144 more starts. DFT relaxed 5 of the proposed structures. Its state came from none of those searches' starts, but from a second search or a saddle's descent.", "known_errors": ["Against 9 binding energies of H, O and small molecules on Ru, Rh and Ir, derived from measurements, the mean absolute error was 0.33 eV (29% of the mean size) in rev-vdW-DF2, 0.49 (43%) in r²SCAN+rVV10, 0.33 (29%) in optB88-vdW and 0.29 (25%) in RPBE. In rev-vdW-DF2, all of them were too strong. RPBE's error is mostly that of NH₃ and two alkanes, which it binds too weakly or not at all. In rev-vdW-DF2, 7 differences between them of over 0.2 eV (0.61 on average) were 25% off, and 100% had the right sign. So rev-vdW-DF2 missed our pass mark (0.2 eV and 25%, with differences under 50% off and 85% right in sign). Trends between faces are barely tested. No measured case had a halogen, a precursor or a large ligand, or was on Mo or a compound.", "In all 26 whole reactions that were checked against tabulated enthalpies (of metal halides, carbonyls and RuO₄), all four methods put the way from the gaseous precursor to the film too far uphill, by a mean 1.6 to 1.9 eV a molecule (47% to 57% of the mean size). Their spread doesn't show this error, and how it's shared among the steps is unknown.", "A random 75 early fragments were searched again, about three times as hard and from another seed. In rev-vdW-DF2 that found a state over 0.1 eV lower (3% of a mean formation energy) in 6 of them, by at most 0.8 eV. The larger ones among them had had about 50 to 65 starts on PET-MAD, where later ones have 112."], "first_starts_that_became_something_else_on_PET-MAD": {"Co(CH3N(CH3)CH2CHN(CH3)CH3)Cl* + Cl*": 6, "Co(CH3N(CH3)CH2CHN(CH3)CH3)* + 2 Cl*": 2, "CoH(CH3N(CH2)CH2CHN(CH3)CH3)Cl* + Cl*": 1, "Co(CH3N(CH3)CH2CN(CH3)CH3)Cl2* + H*": 1}, "formation_energy_eV": {"reaction": "Co(solid) + 6 CH4(g) + 2 NH3(g) + 2 HCl(g) → Co(CH3N(CH3)CH2CHN(CH3)CH3)Cl2* + 8.5 H2(g)", "rev-vdW-DF2": 3.15, "optB88-vdW": 2.91, "RPBE": 6.87, "range": "3.96 eV, 92% of their mean size (0.24 eV without RPBE)", "signs": "agree"}, "in_rev-vdW-DF2": {"bonded": "Co to 2 Al and 1 Co; N to 1 Co; C to 1 Co; Cl to 1 Al and 1 Co; Cl to 1 Co", "bonds_to_the_slab_Å": {"Co1–Co(s)": [2.23], "Co1–Al(s)": [2.69, 2.75], "N6–Co(s)": [2.11], "C11–Co(s)": [2.02], "Cl25–Co(s)": [2.34], "Cl25–Al(s)": [2.65], "Cl26–Co(s)": [2.38]}, "own_bonds_Å": {"C2–N6": 1.49, "N6–C7": 1.49, "N6–C11": 1.54, "C11–C13": 1.54, "Co1–N16": 2.1, "C13–N16": 1.49, "N16–C17": 1.48, "N16–C21": 1.49, "Co1–Cl25": 2.47, "Co1–Cl26": 2.26}, "bader_charge_e": -0.95, "bader_charges_e": {"Co1": 0.47, "C2": 0.28, "N6": -0.9, "C7": 0.28, "C11": 0.05, "C13": 0.29, "N16": -0.94, "C17": 0.29, "C21": 0.29, "Cl25": -0.64, "Cl26": -0.57}, "work_function_eV": {"clean": 5.01, "with_it": 3.87}, "d_band_centre_of_the_bonded_atoms_when_clean_eV": -0.72, "moment_of_the_cell_μB": 3.18, "largest_move_of_a_slab_atom_Å": 0.27, "wavenumbers_cm-1": "37 56 62 68 89 90 128 152 153 159 163 202 209 212 220 235 248 257 274 293 316 317 328 371 442 451 489 494 510 571 746 829 889 930 948 981 998 1011 1069 1078 1080 1106 1144 1150 1180 1197 1213 1285 1324 1357 1380 1387 1406 1410 1417 1423 1429 1434 1436 1443 1450 1451 1458 2812 2886 2888 2900 2902 2911 2966 2974 2978 2987 2999 3010 3014 3029 3045", "poses_and_their_eV_above_it_on_the_structures_mesh": [["Co to 2 Al and 1 Co; N to 1 Co; C to 1 Co; Cl to 1 Al and 1 Co; Cl to 1 Co", 0.0], ["Co to 1 Al and 1 Co; N to 1 Al; Cl to 1 Al and 1 Co; Cl to 1 Al and 2 Co", 0.07], ["Co to 1 Al and 1 Co; C to 1 Co; N to 1 Co; Cl to 1 Al and 1 Co; Cl to 1 Co", 0.51]], "structure_Å": "Co1 0.00 0.00 1.83; C2 -4.16 -3.60 2.77; H3 -3.98 -3.43 3.84; H4 -4.97 -4.34 2.67; H5 -3.26 -4.03 2.31; N6 -4.59 -2.35 2.09; C7 -5.71 -1.82 2.90; H8 -6.52 -2.56 2.92; H9 -5.37 -1.62 3.94; H10 -6.10 -0.89 2.46; C11 -3.47 -1.29 1.96; H12 -4.00 -0.35 2.21; C13 -2.41 -1.47 3.07; H14 -2.93 -1.62 4.04; H15 -1.78 -2.35 2.88; N16 -1.48 -0.33 3.30; C17 -2.22 0.93 3.54; H18 -2.94 0.80 4.37; H19 -1.50 1.72 3.81; H20 -2.75 1.26 2.64; C21 -0.68 -0.64 4.51; H22 -0.17 -1.60 4.38; H23 0.06 0.15 4.68; H24 -1.34 -0.70 5.40; Cl25 1.04 -2.23 2.02; Cl26 1.34 1.77 2.26; Al(s) -0.55 -1.91 -0.07; Al(s) 1.83 -0.31 -0.12; Co(s) -0.57 0.56 -0.25; Co(s) -5.06 -2.65 0.05; Co(s) -2.87 -1.14 0.04; Co(s) 1.80 -2.80 -0.12; Co(s) 1.74 2.15 -0.05"}, "doubts": ["Some of these results are doubtful; see the notes after them."], "notes_on_the_results": {"doubts": ["It has a moment, but r²SCAN+rVV10 would make the whole slab a magnet. So that method ran without spin, and its energy includes rev-vdW-DF2's change with spin, of -0.55 eV.", "The solid metal has r²SCAN+rVV10's own change with spin, which is larger than rev-vdW-DF2's. So no energy against it is given in that method where the surface takes rev-vdW-DF2's.", "In DFT 2 of its 5 starts didn't stay whole, and the lowest of those became Co(CH3N(CH3)CH2CHN(CH3)CH3)Cl* + Cl*, so this minimum may be a high and short-lived one, whose energy is no guide to how strongly the face binds it."]}, "run_times": ["a search for a fragment's poses with the learned potential PET-MAD (138 atoms): 888 s on 16 vCPUs (AMD EPYC).", "relaxations with a learned potential, and not DFT (138 atoms): 32 s on one shared H100.", "rev-vdW-DF2 relaxation of a slab, 6 runs (112 to 138 atoms): 90 to 1,706 s each on 16 vCPUs (AMD EPYC, AMD EPYC 9755, Intel Xeon).", "rev-vdW-DF2 single point on a slab, with a search for lower electronic states, 5 runs (112 to 138 atoms): 39 to 2,041 s each on 16 vCPUs (AMD EPYC, AMD EPYC 9755, Intel Xeon 6975P-C).", "r²SCAN+rVV10 single point on a slab, with a search for lower electronic states, 2 runs (112 to 138 atoms): 229 to 521 s each on 16 vCPUs (AMD EPYC, AMD EPYC 9755).", "optB88-vdW single point on a slab, with a search for lower electronic states, 2 runs (112 to 138 atoms): 59 to 2,355 s each on 16 vCPUs (AMD EPYC, AMD EPYC 9755).", "RPBE single point on a slab, with a search for lower electronic states, 2 runs (112 to 138 atoms): 37 to 2,893 s each on 16 vCPUs (AMD EPYC, AMD EPYC 9755).", "rev-vdW-DF2 force constants of an adsorbate by finite differences in the DFT code, 5 runs (138 atoms): 3,165 to 4,640 s each on 16 vCPUs (AMD EPYC 9755)."]}